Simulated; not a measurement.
{"formula": "Ga6Al5", "space_group": "C2/m", "property": "electric field gradients and quadrupole couplings", "method": {"name": "r²SCAN", "program": "dft", "known_error": "In our tests on 74 crystals, 83 quadrupole couplings of various elements lay typically 10% from the measured ones, and within 25% four times in five, though small ones can be far off."}, "notes": ["The gradients are for atoms at rest. Vzz is the tensor's principal value of largest size. A coupling is the size of eQVzz/h, for the isotope's tabulated quadrupole moment Q (Stone, IAEA, INDC(NDS)-0833, 2021). A site's number counts its element's sites in the structure's order."], "caution": "Some of these results are doubtful; see the notes after them.", "values": {"sites": {"Ga1": {"Vzz_1e21_V_per_m2": 2.23, "asymmetry": 0.1, "isotope": "69Ga", "quadrupole_coupling_size_MHz": 9.22, "highest_NQR_line_MHz": 4.62}, "Ga2": {"Vzz_1e21_V_per_m2": -5.01, "asymmetry": 0.18, "isotope": "69Ga", "quadrupole_coupling_size_MHz": 20.7, "highest_NQR_line_MHz": 10.4}, "Al1": {"Vzz_1e21_V_per_m2": 0.22, "asymmetry": 0.73, "Vzz_axis": "at 30° to its shortest bond (to Ga)", "isotope": "27Al", "quadrupole_coupling_size_MHz": 0.772, "highest_NQR_line_MHz": 0.213}, "Al2": {"Vzz_1e21_V_per_m2": 0.8, "asymmetry": 0.1, "Vzz_axis": "at 75° to its shortest bond (to Ga)", "isotope": "27Al", "quadrupole_coupling_size_MHz": 2.84, "highest_NQR_line_MHz": 0.85}, "Al3": {"Vzz_1e21_V_per_m2": -0.19, "asymmetry": 0.34, "Vzz_axis": "towards a neighbouring Ga", "isotope": "27Al", "quadrupole_coupling_size_MHz": 0.673, "highest_NQR_line_MHz": 0.198}}}, "structure": {"cell": {"a": 8.122, "b": 9.825, "c": 4.998, "beta": 104.73}, "sites": [["Ga", "4i", 0.2881, 0, 0.788], ["Ga", "8j", 0.2145, 0.359, 0.6925], ["Al", "2a", 0, 0, 0], ["Al", "4g", 0, 0.2905, 0], ["Al", "4h", 0, 0.1486, 0.5]], "relaxed_in": "r²SCAN", "starting_structure": "a calculated one from the Alexandria database"}, "ground_state": {"method": "r²SCAN", "program": "dft", "energy_above_hull_meV_per_atom": 100, "magnetic_order": "none"}, "notes_on_the_results": {"notes": ["At Al1, a coarser mesh of k-points changes the gradient by 20%.", "At Al3, a coarser mesh of k-points changes the gradient by 15%.", "By Löwdin's projections, Al1's p orbital along the axis of Vzz holds 0.62 electrons, and the two across it 0.66 each on average; Al2's p orbital along the axis of Vzz holds 0.61 electrons, and the two across it 0.66 each on average; Al3's p orbital along the axis of Vzz holds 0.64 electrons, and the two across it 0.65 each on average. These counts move charge from anions to cations, so they compare only between sites with like neighbours, and to about 0.03 electron. In our tests an imbalance of under 0.2 electron followed the gradient poorly.", "At Ga1 and Ga2, a coarser mesh of k-points may change the gradient by up to a quarter, or by 0.04 × 10²¹ V/m² where it is small."]}, "run_times": {"this_property": ["r²SCAN single point with electric field gradients, 2 runs (11 atoms): 9 s (480 k-points) and 14 s (1,056 k-points) on 16 vCPUs (AMD EPYC).", "r²SCAN single point (11 atoms, 480 k-points): 12 s on 16 vCPUs (AMD EPYC).", "Together these used 9.3 vCPU-minutes."]}}